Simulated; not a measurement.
{"formula": "V3Mn2Ru", "space_group": "P4/mmm", "property": "magnetic moments under pressure", "method": {"name": "r²SCAN, from cells of slightly less and more volume with the shape and atoms relaxed, at 0 K", "program": "dft", "known_error": "In our tests of r²SCAN on three strongly magnetic metals, the net moment's fall with pressure was within 12% of the measured one in two of them, but three times too small in YFe₂, and in 29 crystals whose d ln m/d ln V was 1 or more, another meta-GGA found no magnetic order in half, and typically differed by a factor of two in the rest."}, "notes": ["r²SCAN can give V, Cr or Mn moments that are too large, or that the real metal lacks, and may then make it far too soft. In one test, on ten metals in which a third or more of the atoms were of those elements and had at least 1 μB, three bulk moduli were 24 to 43% below the measured ones, and the rest within 18%.", "The remaining notes are on the crystal's structure and ground state.", "r²SCAN can give a metal moments that are too large, or that the real one lacks, and can choose the wrong order.", "r²SCAN's large moments on V made several metals' volumes over 5% too large in our tests."], "structure": {"cell": {"a": 2.988, "c": 8.986}, "sites": [["V", "1a", 0, 0, 0], ["V", "2g", 0, 0, 0.3306], ["Mn", "2h", 0.5, 0.5, 0.1642], ["Ru", "1d", 0.5, 0.5, 0.5]], "relaxed_in": "r²SCAN", "starting_structure": "a calculated one from the Open Quantum Materials Database"}, "values": {"log_moment_slope_with_log_volume": 2.31, "hydrostatic_bulk_modulus_GPa": 118}, "ground_state": {"method": "r²SCAN", "program": "dft", "energy_above_hull_meV_per_atom": 17, "magnetic_order": "ferrimagnetic"}, "notes_on_the_results": {"notes": ["With 2% less and more volume (steps of 0.02 in ln V), and the shape and atoms relaxed, in the same magnetic order, the pressure changes by +2.45 and −2.28 GPa, which is a bulk modulus of 118 GPa. Each 1% of volume changes a by 0.31% and c by 0.38%.", "The integral of the spin density's size, which is 2.07 μB per atom, changes by −4.83% when squeezed and by +4.42% when stretched, so d ln m/d ln V is 2.31. The net moment changes by −0.020 and +0.022 μB per formula unit."]}, "run_times": {"this_property": ["r²SCAN relaxation in a fixed cell, 7 runs (6 atoms, 1,152 k-points, spin-polarised): from 6 s (1 step) to 21 s (3 steps) on 16 vCPUs (AMD EPYC), summing to 96 s."]}}